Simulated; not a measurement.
{"material": "amorphous SiO₂/largely crystalline HfO₂ with an oxide layer of U, at 3.6×10¹⁴ cations/cm²", "family": "thinner and thicker dipole layers between amorphous silica and largely crystalline hafnia", "design": {"dopant": "U", "codopant": null, "share": 50, "cations": 4}, "added_cations_1e14_per_cm2": {"U": 3.63}, "method": "Learned potentials made this structure. NEP89 quenched the two films, and PET-MAD relaxed them, and then, with every mass set to 25 u, melted the middle of the stack at 5000 K, held it at 3200 K for 4.5 ps, cooled it to 1400 K in 9 ps and then to 100 K, and relaxed it. r²SCAN at 500 eV (PAW, Γ point, dipole correction) then relaxed it for up to 12 steps, towards 0.12 eV/Å. Atoms tagged 0 stayed where the potentials put them, and those tagged 2 moved as one body. The undoped stacks' and crystalline oxides' values were calculated beforehand in the DFT code, with the same PAW files. A threshold shift is the vacuum step of a blank, which is the same stack with a layer of HfO₂, less this stack's. The blank's layer has as many cations as this one. What HSE06 adds to the blank is taken from a blank with eight. No cell was tested for whether bonds still join the silica to the hafnia.", "check_against_measurements": "At this dose the method failed its check. With La, Al and Y, mean shifts from the blank were 0.165 V off, where predicting no shift gives 0.166, though the three came out in the measured order. From the stack with no layer, which wasn't the check's zero, they were 0.05 V off. The measured values were interpolated or scaled from other doses, and the other elements and quantities are unchecked at this one. No measured shift was compared for U.", "limits": "There is no silicon channel, gate metal or fixed charge, and the layer was put at the interface by hand. The potentials have no explicit long-range electrostatics. PET-MAD's energies favour large dipoles more than r²SCAN's do, so it probably exaggerates differences between layers. The slab's free faces can set its gap. The melt's height is fixed by an assumed volume for each oxide, which the added thickness mostly repeats.", "note": "This is one small glass. Its step scatters from glass to glass by 0.6 to 1.2 V, depending on the layer, so only the mean of many is a prediction. A state's shares are as the DFT code divides it among the atoms, and another division would give other shares.", "zero_of_the_shifts": "The blank only adds HfO₂ to HfO₂, which should shift nothing, yet its vacuum step lies 0.21 ± 0.05 V from that of the stack with no layer, for an unknown cause. So the zero of these shifts is unsure by about that much, and those from the blank were mostly more negative than the measured ones.", "threshold_shift_of_all_cells_V": {"mean": -0.295, "standard_error": 0.068, "cells": 122, "mean_from_the_stack_with_no_layer": -0.094}, "r2SCAN": {"vacuum_step_hafnia_less_silica_eV": -1.571, "slab_gap_eV": 1.676, "highest_filled_state_shares": {"O": 0.94, "Si": 0.01, "Hf": 0.03, "U": 0.01}, "lowest_empty_state_shares": {"O": 0.15, "Si": 0.0, "Hf": 0.01, "U": 0.84}, "threshold_shift_V": 0.893, "largest_force_left_eV_per_angstrom": 0.096, "dopants": {"U": {"effective_coordination_number": 5.08, "oxygen_bond_angstrom": 2.038, "share_of_its_oxygens_on_Si": 0.11, "share_of_its_oxygens_on_Hf": 0.79}}, "Si_O_Si_bridges": 44, "oxygens_on_one_Si": 8, "O_O_bonds": 0}, "structure_from_the_learned_potentials": {"cell_angstrom": [10.5, 10.5, 28.0], "elements": "O Si O Si O O O O O O Si O Si O O O O Si O Si O O O Si O O Si O O O O Si Si Si O O Si O Si O O O O O O O Si Si Si O Si O Si Si O Si O O O O Si O Si Si O O O O O O Si O O Hf O O O O O O O Hf O O Hf O O Hf Hf Hf Hf O O O O O Hf O O O O O Hf O Hf Hf Hf O Hf O Hf Hf O O O Hf O Hf Hf O O O O Hf O O O O O O Hf O O Hf O O Hf O O Hf Hf O O O O O O O O O O U O U O U O O O U", "tags": "1000110001011011010110111001100111110001110011100010011110000100000001001121121222111222111222112121122121211221121121122122122221122211211222111111111111111111", "positions_angstrom": [[3.462, 5.969, 11.105], [8.499, 0.38, 6.26], [6.005, 5.307, 7.852], [9.253, 5.872, 6.795], [7.125, 2.15, 11.856], [6.959, 3.803, 9.79], [2.183, 1.842, 8.041], [8.112, 10.235, 7.703], [0.698, 2.908, 6.12], [6.22, 9.005, 9.121], [9.8, 2.844, 6.967], [9.848, 6.067, 10.49], [0.981, 1.755, 9.151], [5.594, 0.103, 7.233], [4.445, 2.463, 18.942], [6.816, 9.859, 11.59], [1.512, 9.627, 7.709], [6.517, 8.53, 10.626], [10.091, 1.973, 8.304], [9.162, 7.274, 9.675], [4.368, 4.025, 9.62], [7.318, 10.379, 5.248], [6.685, 1.011, 9.559], [4.077, 4.471, 11.164], [4.037, 0.359, 11.992], [7.854, 5.862, 5.962], [1.434, 7.113, 5.946], [7.585, 3.381, 15.208], [2.91, 8.191, 9.67], [1.994, 0.681, 5.68], [9.397, 4.352, 7.333], [9.664, 5.451, 12.007], [10.258, 10.036, 10.756], [7.904, 4.68, 16.146], [7.72, 7.474, 10.458], [5.176, 7.894, 11.236], [5.011, 2.874, 6.045], [5.503, 6.865, 5.745], [4.252, 7.87, 5.752], [9.954, 8.68, 9.898], [9.76, 6.592, 13.129], [0.913, 0.367, 9.976], [9.069, 6.907, 8.058], [4.816, 9.271, 5.037], [8.974, 0.545, 10.769], [2.984, 8.291, 12.379], [6.997, 3.749, 11.43], [2.5, 8.381, 8.101], [2.096, 2.129, 6.436], [8.59, 2.023, 6.237], [3.558, 7.586, 11.051], [5.71, 4.23, 5.464], [5.738, 3.947, 8.728], [1.332, 3.171, 11.83], [8.235, 4.601, 11.998], [7.413, 0.802, 11.003], [1.177, 2.933, 10.23], [1.685, 7.072, 7.565], [0.053, 6.23, 5.827], [9.991, 10.393, 5.954], [1.025, 9.971, 6.179], [5.522, 4.297, 11.935], [6.66, 10.376, 8.415], [6.28, 5.552, 6.251], [3.852, 8.416, 7.219], [5.303, 1.534, 5.163], [3.381, 3.003, 6.011], [5.571, 2.79, 7.589], [1.128, 8.597, 5.351], [8.239, 5.993, 15.325], [5.718, 0.02, 5.61], [2.946, 6.941, 5.26], [4.655, 7.702, 19.043], [4.646, 9.02, 17.483], [6.412, 9.194, 21.144], [9.24, 4.258, 16.973], [4.553, 8.939, 14.986], [6.41, 3.947, 21.145], [0.792, 0.715, 16.993], [8.163, 3.621, 22.956], [8.162, 8.873, 22.957], [4.66, 5.062, 21.438], [1.199, 0.058, 19.383], [3.021, 5.098, 17.412], [9.932, 0.826, 18.552], [9.911, 9.196, 21.14], [1.169, 1.179, 22.903], [8.161, 10.31, 21.43], [9.79, 3.958, 18.783], [2.923, 6.646, 18.745], [7.44, 1.451, 15.392], [9.914, 1.221, 20.949], [4.663, 1.179, 22.903], [2.908, 3.948, 21.146], [7.962, 10.4, 19.279], [5.092, 1.358, 14.458], [4.663, 10.309, 21.431], [6.172, 2.455, 17.099], [1.159, 3.619, 22.963], [8.384, 2.414, 19.01], [6.223, 10.382, 16.902], [6.412, 6.472, 20.954], [2.911, 7.725, 22.535], [8.302, 5.285, 19.363], [2.911, 2.472, 22.53], [1.3, 9.185, 17.077], [9.912, 2.475, 22.531], [0.126, 9.74, 12.296], [9.662, 7.343, 15.013], [1.157, 8.872, 22.958], [1.161, 5.06, 21.438], [10.076, 7.174, 18.863], [8.387, 8.766, 15.412], [2.914, 1.225, 20.943], [4.61, 3.991, 15.319], [2.485, 1.421, 18.51], [4.657, 3.619, 22.959], [7.897, 9.148, 17.253], [0.354, 0.302, 13.933], [9.914, 3.944, 21.144], [8.154, 1.182, 22.901], [1.393, 7.959, 18.997], [1.168, 6.432, 22.907], [1.16, 10.312, 21.43], [10.44, 7.024, 16.871], [2.916, 6.475, 20.951], [2.91, 9.2, 21.148], [9.911, 6.471, 20.953], [8.163, 6.431, 22.909], [2.511, 0.472, 14.359], [6.496, 6.516, 18.751], [6.41, 1.222, 20.945], [4.663, 8.869, 22.957], [6.412, 7.723, 22.535], [5.039, 10.396, 19.204], [4.801, 5.197, 19.245], [9.912, 7.727, 22.533], [1.038, 1.893, 12.751], [6.308, 7.818, 17.168], [6.409, 2.474, 22.528], [8.163, 5.061, 21.436], [4.662, 6.429, 22.913], [3.205, 2.399, 16.746], [0.732, 2.539, 18.766], [8.997, 0.945, 14.293], [6.632, 5.065, 17.203], [3.067, 10.309, 17.458], [2.98, 3.554, 11.99], [8.115, 7.762, 18.852], [0.812, 5.363, 19.233], [0.627, 9.063, 15.12], [3.392, 2.482, 14.537], [8.47, 0.838, 16.971], [4.587, 3.916, 17.375], [1.972, 3.56, 14.679], [6.495, 1.312, 18.747], [9.902, 9.261, 17.99], [0.396, 4.416, 12.214], [3.009, 7.835, 17.05], [4.153, 9.796, 13.422]]}, "structure_after_r2SCAN": {"cell_angstrom": [10.5, 10.5, 28.0], "elements": "O Si O Si O O O O O O Si O Si O O O O Si O Si O O O Si O O Si O O O O Si Si Si O O Si O Si O O O O O O O Si Si Si O Si O Si Si O Si O O O O Si O Si Si O O O O O O Si O O Hf O O O O O O O Hf O O Hf O O Hf Hf Hf Hf O O O O O Hf O O O O O Hf O Hf Hf Hf O Hf O Hf Hf O O O Hf O Hf Hf O O O O Hf O O O O O O Hf O O Hf O O Hf O O Hf Hf O O O O O O O O O O U O U O U O O O U", "tags": "1000110001011011010110111001100111110001110011100010011110000100000001001121121222111222111222112121122121211221121121122122122221122211211222111111111111111111", "positions_angstrom": [[3.492, 5.966, 11.109], [8.499, 0.38, 6.26], [6.005, 5.307, 7.852], [9.253, 5.872, 6.795], [7.15, 2.131, 11.849], [6.962, 3.769, 9.771], [2.183, 1.842, 8.041], [8.112, 10.235, 7.703], [0.698, 2.908, 6.12], [6.262, 8.99, 9.122], [9.8, 2.844, 6.967], [9.862, 5.926, 10.298], [0.978, 1.719, 9.127], [5.594, 0.103, 7.233], [4.728, 2.577, 18.49], [6.789, 9.854, 11.608], [1.512, 9.627, 7.709], [6.56, 8.51, 10.619], [10.091, 1.973, 8.304], [9.202, 7.244, 9.651], [4.364, 4.038, 9.592], [7.318, 10.379, 5.248], [6.664, 1.0, 9.569], [4.113, 4.48, 11.13], [4.023, 0.337, 11.632], [7.854, 5.862, 5.962], [1.434, 7.113, 5.946], [7.515, 3.531, 14.554], [2.932, 8.173, 9.651], [1.994, 0.681, 5.68], [9.397, 4.352, 7.333], [9.709, 5.387, 11.829], [10.285, 9.984, 10.747], [7.945, 4.763, 15.528], [7.781, 7.474, 10.482], [5.194, 7.907, 11.227], [5.011, 2.874, 6.045], [5.503, 6.865, 5.745], [4.252, 7.87, 5.752], [10.034, 8.612, 9.892], [9.918, 6.644, 12.783], [0.916, 0.343, 9.959], [9.069, 6.907, 8.058], [4.816, 9.271, 5.037], [8.959, 0.449, 10.692], [3.003, 8.318, 12.32], [7.018, 3.731, 11.404], [2.5, 8.381, 8.101], [2.096, 2.129, 6.436], [8.59, 2.023, 6.237], [3.571, 7.574, 11.022], [5.71, 4.23, 5.464], [5.738, 3.947, 8.728], [1.36, 3.143, 11.76], [8.269, 4.59, 11.917], [7.431, 0.778, 10.985], [1.177, 2.911, 10.186], [1.685, 7.072, 7.565], [0.053, 6.23, 5.827], [9.991, 10.393, 5.954], [1.025, 9.971, 6.179], [5.547, 4.288, 11.902], [6.66, 10.376, 8.415], [6.28, 5.552, 6.251], [3.852, 8.416, 7.219], [5.303, 1.534, 5.163], [3.381, 3.003, 6.011], [5.571, 2.79, 7.589], [1.128, 8.597, 5.351], [8.244, 6.12, 14.788], [5.718, 0.02, 5.61], [2.946, 6.941, 5.26], [4.722, 7.74, 18.474], [4.692, 9.121, 16.958], [6.524, 9.244, 20.545], [9.268, 4.214, 16.305], [4.738, 9.008, 14.667], [6.521, 3.998, 20.546], [0.592, 0.714, 16.061], [8.274, 3.672, 22.357], [8.274, 8.923, 22.358], [4.772, 5.112, 20.84], [1.289, 0.153, 18.688], [3.147, 5.268, 16.777], [9.999, 0.975, 17.846], [10.022, 9.246, 20.541], [1.28, 1.229, 22.305], [8.272, 10.36, 20.832], [9.957, 4.089, 18.095], [2.927, 6.72, 18.191], [7.352, 1.606, 14.783], [10.026, 1.271, 20.35], [4.774, 1.229, 22.304], [3.02, 3.999, 20.547], [8.058, 10.531, 18.7], [5.209, 1.326, 14.008], [4.774, 10.359, 20.832], [6.289, 2.591, 16.541], [1.271, 3.669, 22.365], [8.573, 2.539, 18.411], [6.244, 10.515, 16.444], [6.523, 6.522, 20.355], [3.022, 7.775, 21.936], [8.48, 5.413, 18.727], [3.022, 2.522, 21.932], [1.422, 9.301, 16.684], [10.023, 2.525, 21.933], [0.146, 9.729, 12.276], [9.773, 7.415, 14.604], [1.268, 8.922, 22.359], [1.273, 5.11, 20.839], [10.06, 7.311, 18.377], [8.524, 8.892, 14.901], [3.025, 1.276, 20.344], [4.64, 3.977, 14.827], [2.739, 1.519, 18.159], [4.768, 3.67, 22.36], [7.954, 9.272, 16.706], [0.329, 0.348, 13.937], [10.026, 3.994, 20.546], [8.266, 1.232, 22.302], [1.432, 8.044, 18.484], [1.279, 6.482, 22.308], [1.271, 10.362, 20.831], [10.328, 6.877, 16.483], [3.027, 6.525, 20.352], [3.021, 9.25, 20.55], [10.022, 6.521, 20.355], [8.274, 6.481, 22.31], [2.72, 0.448, 14.128], [6.584, 6.649, 18.173], [6.521, 1.272, 20.346], [4.774, 8.919, 22.358], [6.524, 7.773, 21.937], [5.012, 10.499, 18.673], [4.88, 5.249, 18.654], [10.023, 7.778, 21.934], [1.189, 1.874, 12.724], [6.376, 7.942, 16.618], [6.521, 2.524, 21.93], [8.275, 5.111, 20.837], [4.773, 6.479, 22.314], [3.306, 2.524, 16.413], [0.886, 2.582, 18.063], [8.958, 1.035, 13.835], [6.702, 5.167, 16.641], [3.117, 10.485, 16.925], [3.008, 3.536, 11.908], [8.116, 7.933, 18.378], [1.012, 5.412, 18.683], [0.77, 8.938, 14.801], [3.341, 2.434, 14.191], [8.426, 0.939, 16.411], [4.706, 4.084, 16.847], [2.011, 3.603, 14.471], [6.598, 1.429, 18.164], [9.948, 9.341, 17.463], [0.4, 4.349, 12.16], [3.035, 7.963, 16.55], [4.348, 9.833, 13.071]]}, "run_times": ["melt and quench of 2 cells with the learned potential PET-MAD, 64 runs (160 atoms): 1,976 to 4,891 s each on 4 vCPUs (AMD EPYC, Intel Xeon).", "r²SCAN relaxation, 128 runs (160 atoms): 357 to 4,882 s each on 16 vCPUs (AMD EPYC, Intel Xeon).", "HSE06 single point, 4 runs (160 atoms): 571 to 777 s each on 16 vCPUs (AMD EPYC)."]}